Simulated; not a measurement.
{"formula": "C4H10Al3FNO13P3", "space_group": "P-1", "property": "effective masses", "method": {"name": "r²SCAN+rVV10 without spin–orbit coupling or phonons, as the bare bands' conductivity masses, averaged over each edge's carriers at 300 K", "program": "The DFT code and BoltzTraP2 26.3.1", "known_error": "We have no test on bands as narrow as its holes', whose masses depend strongly on the functional, and whose real carriers often hop as small polarons, while in our tests the electrons' masses of 12 semiconductors were 8% off HSE06's."}, "notes": ["A carrier's mass is the harmonic mean over directions.", "The distance to the next band is the least at one k-point, among the states within 0.1 eV of the edge.", "A density-of-states mass gives the effective density of states at 300 K, and can lie under the conductivity mass where a band isn't parabolic.", "Values are capped at 50 mₑ. A heavier mass is only rough, and the interpolation's noise can make it far too light.", "Coordinates of k are in the reciprocal axes of the conventional cell.", "The remaining notes are on the crystal's structure and ground state.", "The gap in r²SCAN+rVV10 is typically 20 to 30% too narrow, by our tests."], "caution": "The crystal's structure or ground state is in some doubt; see the notes after the results.", "structure": {"cell": {"a": 9.072, "b": 9.18, "c": 9.276, "alpha": 85.41, "beta": 75.69, "gamma": 89.42}, "sites": [["N", "2i", 0.1489, 0.286, 0.0228], ["H", "2i", 0.0596, 0.7949, -0.0052], ["H", "2i", 0.0028, 0.3696, 0.8908], ["H", "2i", 0.0971, 0.3364, 0.1194], ["H", "2i", 0.0333, 0.153, 0.7363], ["H", "2i", 0.1149, 0.0856, 0.15], ["H", "2i", 0.2386, 0.3494, 0.9611], ["H", "2i", 0.3093, 0.9509, -0.027], ["H", "2i", 0.21, 0.2359, 0.7286], ["H", "2i", 0.2971, 0.1665, 0.1289], ["H", "2i", 0.3732, 0.1166, 0.8633], ["Al", "2i", 0.1351, 0.4334, 0.4181], ["Al", "2i", 0.3736, 0.8433, 0.4243], ["Al", "2i", 0.3893, 0.6216, 0.8463], ["C", "2i", 0.0377, 0.263, 0.931], ["C", "2i", 0.1134, 0.1747, 0.8024], ["C", "2i", 0.2098, 0.1431, 0.0715], ["C", "2i", 0.2736, 0.0586, 0.9365], ["P", "2i", 0.1676, 0.6362, 0.6509], ["P", "2i", 0.3811, 0.6208, 0.1745], ["P", "2i", 0.3741, 0.1809, 0.4062], ["O", "2i", 0.0065, 0.3627, 0.3045], ["O", "2i", 0.1631, 0.0374, 0.8553], ["O", "2i", 0.2304, 0.788, 0.5807], ["O", "2i", 0.2167, 0.6073, 0.7995], ["O", "2i", 0.234, 0.5202, 0.5453], ["O", "2i", 0.2239, 0.2578, 0.4386], ["O", "2i", 0.2698, 0.4981, 0.242], ["O", "2i", 0.353, 0.6828, 0.0248], ["O", "2i", 0.3493, 0.0248, 0.369], ["O", "2i", 0.3708, 0.7488, 0.2704], ["O", "2i", 0.4466, 0.1767, 0.5398], ["O", "2i", 0.4545, 0.4405, 0.8565], ["O", "2i", 0.4865, 0.2551, 0.269], ["F", "2i", 0.0249, 0.6087, 0.4161]], "relaxed_in": "r²SCAN+rVV10", "starting_structure": "a measured one from the Crystallography Open Database"}, "values": {"electron_mass_mₑ": 0.78, "electron_masses_by_direction_mₑ": {"at 3° from [011]": 0.68, "at 10° from [1−11]": 0.71, "at 24° from [11−1]": 1.0}, "electron_density_of_states_mass_mₑ": 0.78, "effective_density_of_conduction_states_at_300_K_per_cm3": 1.7e+19, "conduction_bottom_at": "Γ", "distance_to_the_next_conduction_band_eV": 1.09, "hole_mass_mₑ": "over 50", "hole_masses_by_direction_mₑ": {"at 2° from the normal to the ab plane": "over 50", "at 10° from [110]": "over 50", "at 10° from [1−10]": "over 50"}, "hole_density_of_states_mass_mₑ": 17, "effective_density_of_valence_states_at_300_K_per_cm3": 1.8e+21, "valence_top_at": "zone-boundary point k = (0, 0, 0.5)", "distance_to_the_next_valence_band_eV": 0.19}, "ground_state": {"method": "r²SCAN+rVV10", "program": "dft", "energy_above_hull_meV_per_atom": 83, "magnetic_order": "none"}, "notes_on_the_results": {"notes": ["Holes, whose edge lies at the zone-boundary point k = (0, 0, 0.5): 130 mₑ at 2° from the normal to the ab plane, 400 at 10° from [110] and 690 at 10° from [1−10], with a harmonic mean of 260. Their density-of-states mass, with all bands and valleys, is 17.4 mₑ. At the edge's own wavevector, the next band lies 0.21 eV lower. Among the states within 0.1 eV of the edge, that vertical distance falls to about 0.19 eV.", "The remaining notes are on the crystal's structure and ground state.", "The crystal's relaxation moved far from the starting structure."]}, "run_times": {"this_property": ["r²SCAN+rVV10 single point with band energies, 6 runs (70 atoms, 18 k-points): from 16 s (bands at 1 k-point) to 1.8 min (bands at 320 k-points) on 16 vCPUs (AMD EPYC), summing to 6.6 min.", "BoltzTraP2, band interpolation and Boltzmann transport (70 atoms, 3 bands, 514 irreducible k-points): 4 s on 4 vCPUs (AMD EPYC).", "Together these used 1.8 vCPU-hours."]}}